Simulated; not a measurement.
{"formula": "CoSbAs", "space_group": "Pmn2_1", "property": "relaxed structure and formation energy", "method": {"name": "r²SCAN", "program": "dft", "known_error": "On compounds other than oxides and halides in our tests, it missed measured formation enthalpies by 0.06 eV per atom and volumes by 1.6% on average. Its competing phases and elements may have used any of our builds. Put on one zero, their energies agreed within 0.13 meV per atom in nine of ten, but about one magnetic run in fifty ended in another state."}, "notes": ["A learned potential took the relaxation's first steps, and DFT finished it. No distortion of lower symmetry was looked for, except any that an order of spins or orbitals brings, so the crystal may be unstable against one.", "The values with spin–orbit coupling rest on a further run, with no atom moved. All the others leave it out.", "The hull is built from a list of measured and predicted phases of these elements, in the same method. Most of those were relaxed by a learned potential and then loosely by DFT, which in a few left the potential's cell as it was.", "In our tests the cohesive energies of 22 transition metals missed by 0.4 eV per atom on average, and a compound carries its elements' errors in proportion.", "The states at the Fermi level are averaged over about 0.1 eV.", "r²SCAN puts the magnetic metals Cr, Fe and Co too low in energy beside many of their compounds, so one that has been made can seem unstable, most of all where that element is among its competing phases. In our tests, the formation energies of CoSb, Co₂P, Zr₂Co, HfCo₂, FeGe, FeSi and Cr₃Si lay about 0.1 to 0.2 eV per atom above measured ones, but those of Pt's alloys with Cr or Fe (CrPt₃, FePt, FePt₃ and Fe₃Pt) lay about as far below."], "values": {"formation_energy_eV_per_atom": -0.15, "energy_above_hull_meV_per_atom": 63, "cohesive_energy_eV_per_atom": 3.53, "band_gap_eV": 0.0, "states_at_fermi_level_per_eV_per_atom": 0.28, "unenhanced_sommerfeld_coefficient_mJ_per_K2_per_mol_of_atoms": 0.67, "density_g_per_cm3": 7.99, "volume_Å3_per_atom": 17.7, "magnetic_order": "none", "formation_energy_with_spin_orbit_eV_per_atom": -0.149, "band_gap_with_spin_orbit_eV": 0.0, "states_at_fermi_level_with_spin_orbit_per_eV_per_atom": 0.28, "dimensions_of_bonding": 3, "is_polar": true, "nearest_neighbours_Å": {"Co–As": 2.35, "Co–Sb": 2.52}, "neighbours": {"Co": "3 As (2 at 2.35 and 1 at 2.38 Å) and 3 Sb (1 at 2.52 and 2 at 2.56 Å)", "Sb": "3 Co (1 at 2.52 and 2 at 2.56 Å) and 1 As at 2.67 Å [2 more As at 3.35 Å]", "As": "3 Co (2 at 2.35 and 1 at 2.38 Å) and 1 Sb at 2.67 Å"}, "shortest_distances_of_other_pairs_Å": {"Co–Co": 3.27, "Sb–Sb": 3.27}, "lowest_mixture_of_other_formulas": [{"formula": "CoAs2", "space_group": "P2_1/c", "share_of_atoms": 0.5, "formation_energy_eV_per_atom": -0.277, "structure_is_from": "the Materials Project"}, {"formula": "CoSb3", "space_group": "Im-3", "share_of_atoms": 0.444, "formation_energy_eV_per_atom": -0.142, "structure_is_from": "the Materials Project"}, {"formula": "Co", "share_of_atoms": 0.056}], "energy_above_that_mixture_meV_per_atom": 52}, "structure": {"cell": {"a": 3.266, "b": 5.307, "c": 6.129}, "sites": [["Co", "2a", 0, 0.2246, 0], ["Sb", "2a", 0, 0.4382, 0.3675], ["As", "2a", 0, 0.0484, 0.6437]], "relaxed_in": "r²SCAN", "before_relaxation": {"source": "a calculated one from the Alexandria database", "space_group": "Pmn2_1", "cell": {"a": 3.299, "b": 5.327, "c": 6.17}, "sites": [["Co", "2a", 0, 0.2244, 0], ["Sb", "2a", 0, 0.4402, 0.3665], ["As", "2a", 0, 0.0473, 0.6466]]}}, "notes_on_the_results": {"notes": ["Through its 3 As, Co shares corners with 6 Co (Co–As–Co 88 to 126°). That count leaves out Sb.", "The formation energy is relative to ferromagnetic fcc Co (lower in r²SCAN than its usual form), rhombohedral Sb and black As (not its usual form).", "The crystal lies 63 meV per atom above another structure of this formula, one built by analogy with a form of RhSbAs, in space group P2_1/c. That structure has a formation energy of −0.212 eV per atom and 17.6 Å³ per atom, and is listed with 12 atoms in its primitive cell. On its own mesh of k-points, that structure's gap is 0.2 eV in r²SCAN (a full calculation, which looks between those k-points, may find it up to 1 eV narrower, or closed).", "No lower state came from starting with parallel or opposed spins."]}, "run_times": {"relaxation_and_ground_state": ["The learned potential PET-OMat, first guess at the structure, which DFT may not use (6 atoms): 7 s on 4 vCPUs (AMD EPYC).", "r²SCAN single point, 10 runs: from 8 s (6 atoms, 288 k-points, light settings) to 28 s (12 atoms, 144 k-points, spin-polarised, light settings) on 4 vCPUs, summing to 3.1 min.", "r²SCAN single point, 2 runs (12 atoms, spin-polarised, light settings): 12 s (160 k-points) and 14 s (189 k-points) on 16 vCPUs (AMD EPYC).", "r²SCAN relaxation (6 atoms, 360 k-points, 6 steps): 27 s on 4 vCPUs (AMD EPYC).", "r²SCAN single point with band energies (6 atoms, 420 k-points, bands at 350 k-points): 13 s on 16 vCPUs (AMD EPYC).", "r²SCAN single point with density of states (6 atoms, 250 k-points, 2,000-point k-mesh for the density of states): 20 s on 4 vCPUs (AMD EPYC).", "r²SCAN+SOC single point with density of states (6 atoms, 250 k-points, 2,000-point k-mesh for the density of states): 33 s on 16 vCPUs (AMD EPYC).", "Together these used 35 vCPU-minutes."]}}